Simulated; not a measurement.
{"subject": "Diffusion of Pb along the coincidence interface of Cu(111) with Ta-terminated WC-type TaN(0001)", "series": ["Solutes and the host's own atoms diffusing along the coincidence interface of Cu(111) with Ta-terminated WC-type TaN(0001), in which the moving element changes", "Diffusion of Pb along interfaces of Cu (fcc), in which the liner or cap changes"], "method": "Plane-wave PAW r²SCAN, at a cutoff of 510 eV, with no spin–orbit coupling, zero-point energy, tunnelling or entropy. The periodic cell has 147 sites and one defect, 8.8 Å from its images. Its size is fixed, as are the atoms at its second interface, 14.7 Å away through the Cu and 11.0 Å on the other side. The perfect crystal's cell has 108 sites, and meshes that are about as dense. A learned potential proposed the defect's forms and the hops between them, some of several atoms at once, from 4.5 Å into the Cu, where heights are negative, to 1.0 Å beyond the interface. The guest wasn't tried on the sites of the TaN or inside that, where it may lie lower. An optimiser of ours then relaxed on r²SCAN's forces the forms that might be lowest, and the forms and saddles of the lowest routes, aiming at 0.03 eV/Å, on 6 k-points and with a Gaussian smearing of 0.25 eV. Those runs had no spin. It passed by those of the host's hops that the potential, corrected by the case's DFT results, put about 0.3 eV or more under their route's top. Hops in which atoms pass from site to site in a ring round the cell were left out. Each relaxed hop was traced from end to end, in steps that move no atom by more than about 1 Å, so a short one may have no points but its ends and its top. No frequencies were calculated. Each energy is a single point on 33 k-points, with a search for lower electronic states, extrapolated from a smearing of 0.15 eV. There the program solves a few k-points and interpolates to the rest, and the search's trials take a coarser mesh. The other methods are such single points on r²SCAN's deciding structures, on 33 k-points, scaled to their own volume of Cu: PBEsol (480 eV, lengths × 0.9964) and RPBE (480 eV, lengths × 1.0269). Lengths, charges and moments are r²SCAN's. A route is a chain of hops that carries Pb on without end, at least partly along the named direction, and its migration barrier is its highest point over that defect's lowest form. A guest and its vacancy or extra atom travel together, within about half the cell's width, so routes on which they part are left out. Each activation energy counts from the lowest state in its own cell, so where the interface binds the mover it can have a higher one than the crystal and still carry more. An activation energy adds the cost of forming that defect from the lowest state of Pb in the same cell, with the host's atoms taken from or given to the perfect crystal.", "known_errors": "In random cases without a gap, a second search, twice as hard and on another potential, changed the easiest direction's value by 0.03 eV on average (2% of the mean value), and by over 0.1 eV in 4 of 32, and the other direction's by 0.02 eV on average (1% of the mean value), and by over 0.1 eV in 3 of 32. In tests, mostly of metals' grain boundaries, a new search in a cell of about twice the area changed the easiest direction's value by 0.15 eV on average (8% of the mean value), and by over 0.1 eV in 7 of 12, and the other direction's by 0.13 eV on average (6% of the mean value), and by over 0.1 eV in 3 of 11. One ordered boundary or interface at 0 K isn't a real one, which is more disordered and has many routes.", "lab_check": "This sort missed its lab check, of activation energies along wires' interfaces. Differences between liners or caps were off by 0.39 eV, or 128% of their measured size. Real liners and caps are often amorphous, and ours are crystals.", "clean_interface": {"method": "r²SCAN", "surface_cells_of_wire_and_partner": [4, 3], "angle_between_their_shortest_lattice_vectors_deg": 30.0, "wire_strain_percent": 0, "partner_principal_strains_percent": [-0.6, -0.6], "wire_thickness_A": 14.7, "partner_thickness_A": 11.0, "wire_atoms_in_a_full_layer": 12, "wire_atoms_added_at_the_interface": 0, "wires_outer_layers": [{"atoms": 12, "spacing_from_the_partners_first_layer_A": 2.31}], "pairs_across_the_interface": {"Cu-N": {"shortest_A": 3.84}, "Cu-Ta": {"shortest_A": 2.54, "within_3.62_A": {"pairs_per_nm2": 54.2, "mean_A": 2.9}}}, "work_of_separation_J_m2": 3.86, "work_of_parting_one_layer_within_the_wire_J_m2": 3.1, "found_by": "learned potentials' searches over translations and the number of the wire's atoms, with the lowest forms relaxed in r²SCAN. The orientation and termination were chosen, and the interface was kept sharp."}, "doubts": ["Some of these results are doubtful; see the notes after them."], "in_the_perfect_crystal": [{"defect": "Pb on a site", "searched": {"PET-MAD": {"starts": 5, "forms": 1}, "r²SCAN": {"forms": 1}}, "forms": [{"form": "A", "Pb": {"neighbours_A": {"Cu": [2.65, 2.65, 2.65, 2.65, 2.65, 2.65, 2.65, 2.65, 2.65, 2.65, 2.65, 2.65]}, "next_atom_beyond_those_A": 3.59, "Voronoi_volume_A3": 13.2, "from_the_nearest_Cu_site_A": 0.0, "Bader_charge_e": 0.12}, "over_the_lowest_form_eV": {"r²SCAN": 0.0}}], "lowest_form_over_the_lowest_state_of_Pb_here_eV": {"r²SCAN": 0.0, "PBEsol": 0.0, "RPBE": 0.0}}, {"defect": "Pb in place of Cu, with one Cu vacancy", "searched": {"PET-MAD": {"starts": 20, "forms": 5, "paths": 9}, "r²SCAN": {"forms": 2, "paths": 2, "further_tops_looked_at": 1}}, "forms": [{"form": "A", "Pb": {"neighbours_A": {"Cu": [2.58, 2.58, 2.58, 2.58, 2.65, 2.65, 2.76, 2.76, 2.76, 2.76, 2.85]}, "next_atom_beyond_those_A": 3.34, "Voronoi_volume_A3": 14.8, "from_the_nearest_Cu_site_A": 0.31, "Bader_charge_e": 0.17}, "emptiest_Cu_site_before_it_was_emptied": {"neighbours_A": {"Cu": [2.53, 2.53, 2.53, 2.53, 2.53, 2.53, 2.53, 2.53, 2.53, 2.53, 2.53, 2.53]}, "next_atom_beyond_those_A": 3.58, "Voronoi_volume_A3": 11.4}, "nearest_atom_to_that_site_now_A": 2.22, "Pb_to_that_A": 2.22, "over_the_lowest_form_eV": {"r²SCAN": 0.0}}, {"form": "B", "Pb": {"neighbours_A": {"Cu": [2.64, 2.65, 2.65, 2.65, 2.65, 2.65, 2.65, 2.66, 2.66, 2.66, 2.66, 2.67]}, "next_atom_beyond_those_A": 3.57, "Voronoi_volume_A3": 13.2, "from_the_nearest_Cu_site_A": 0.02, "Bader_charge_e": 0.13}, "emptiest_Cu_site_before_it_was_emptied": {"neighbours_A": {"Cu": [2.53, 2.53, 2.53, 2.53, 2.53, 2.53, 2.53, 2.53, 2.53, 2.53, 2.53, 2.53]}, "next_atom_beyond_those_A": 3.58, "Voronoi_volume_A3": 11.4}, "nearest_atom_to_that_site_now_A": 2.4, "Pb_to_that_A": 4.36, "over_the_lowest_form_eV": {"r²SCAN": 0.5}}], "lowest_form_over_the_lowest_state_of_Pb_here_eV": {"r²SCAN": 0.63, "PBEsol": 0.73, "RPBE": 0.55}, "main_hops": [{"hop": 1, "between_forms": ["A", "A"], "atoms_that_move_A": [["Pb", 1.91]], "Pb_at_the_top": {"neighbours_A": {"Cu": [2.49, 2.49, 2.49, 2.49, 2.83, 2.83, 2.83, 2.83]}, "next_atom_beyond_those_A": 3.33, "Voronoi_volume_A3": 16.1, "Bader_charge_e": 0.27}, "top_over_its_two_ends_eV": {"r²SCAN": [0.28, 0.28]}, "top_over_the_lowest_form_eV": {"r²SCAN": 0.28}}, {"hop": 2, "between_forms": ["A", "B"], "atoms_that_move_A": [["Cu", 2.39]], "Cu_at_the_top": {"neighbours_A": {"Cu": [2.33, 2.34, 2.35, 2.37]}, "next_atom_beyond_those_A": 2.7, "Voronoi_volume_A3": 14.5, "Bader_charge_e": 0.07}, "top_over_its_two_ends_eV": {"r²SCAN": [0.89, 0.38]}, "top_over_the_lowest_form_eV": {"r²SCAN": 0.89}}], "lowest_route_in_any_direction": {"hops_in_a_repeat": 7, "repeat_A": 2.53, "highest_hop": 2, "migration_barrier_eV": {"r²SCAN": 0.89, "PBEsol": 0.9, "RPBE": 0.76}}}, {"defect": "Pb as an interstitial, or on a site beside an interstitial Cu atom", "not_calculated": "The learned potential put this defect's forms, and any routes that it found, over 1 eV above another's."}], "at_the_interface": [{"defect": "Pb on a site", "searched": {"PET-MAD": {"starts": 20, "forms": 5}, "r²SCAN": {"forms": 4}}, "forms": [{"form": "A", "Pb": {"height_A": -3.21, "neighbours_A": {"Cu": [2.6, 2.61, 2.63, 2.63, 2.64, 2.65, 2.65, 2.67, 2.69, 2.69, 2.71, 2.75]}, "next_atom_beyond_those_A": 3.4, "Voronoi_volume_A3": 13.3, "from_the_nearest_Cu_site_A": 0.1, "Bader_charge_e": 0.11}, "over_the_lowest_form_eV": {"r²SCAN": 0.0}}, {"form": "B", "Pb": {"height_A": -1.25, "neighbours_A": {"Cu": [2.5, 2.56, 2.65, 2.69, 2.69, 2.7, 2.71, 2.71, 2.75], "Ta": [2.73]}, "next_atom_beyond_those_A": 3.16, "Voronoi_volume_A3": 14.4, "from_the_nearest_Cu_site_A": 0.11, "Bader_charge_e": -0.11}, "over_the_lowest_form_eV": {"r²SCAN": 0.05}}], "lowest_form_over_the_lowest_state_of_Pb_here_eV": {"PBEsol": 0.0}}, {"defect": "Pb in place of Cu, with one Cu vacancy", "searched": {"PET-MAD": {"starts": 96, "forms": 60, "paths": 233}, "r²SCAN": {"forms": 12, "paths": 11, "further_tops_looked_at": 15}}, "forms": [{"form": "A", "Pb": {"height_A": -1.2, "neighbours_A": {"Cu": [2.49, 2.62, 2.65, 2.76, 2.83, 2.86, 2.87], "Ta": [2.86, 2.87, 3.14]}, "next_atom_beyond_those_A": 3.26, "Voronoi_volume_A3": 17.0, "from_the_nearest_Cu_site_A": 1.11, "Bader_charge_e": -0.09}, "emptiest_Cu_site_before_it_was_emptied": {"height_A": -1.12, "neighbours_A": {"Cu": [2.36, 2.36, 2.36, 2.57, 2.57, 2.57, 2.7, 2.7, 2.7], "Ta": [2.82, 2.82, 2.82]}, "next_atom_beyond_those_A": 3.6, "Voronoi_volume_A3": 12.3}, "nearest_atom_to_that_site_now_A": 1.25, "Pb_to_that_A": 1.25, "over_the_lowest_form_eV": {"r²SCAN": 0.0}}, {"form": "B", "Pb": {"height_A": -1.3, "neighbours_A": {"Cu": [2.59, 2.59, 2.59, 2.62, 2.62, 2.62], "Ta": [2.97, 2.97, 2.97]}, "next_atom_beyond_those_A": 3.44, "Voronoi_volume_A3": 16.5, "from_the_nearest_Cu_site_A": 0.18, "Bader_charge_e": -0.1}, "emptiest_Cu_site_before_it_was_emptied": {"height_A": -1.12, "neighbours_A": {"Cu": [2.36, 2.36, 2.36, 2.57, 2.57, 2.57, 2.7, 2.7, 2.7], "Ta": [2.82, 2.82, 2.82]}, "next_atom_beyond_those_A": 3.6, "Voronoi_volume_A3": 12.3}, "nearest_atom_to_that_site_now_A": 1.47, "Pb_to_that_A": 5.06, "host_atoms_well_off_their_sites": 3, "over_the_lowest_form_eV": {"r²SCAN": 0.05}}, {"form": "C", "Pb": {"height_A": -2.95, "neighbours_A": {"Cu": [2.56, 2.56, 2.61, 2.65, 2.67, 2.68, 2.73, 2.76, 2.81, 2.82, 2.83, 2.83]}, "next_atom_beyond_those_A": 3.23, "Voronoi_volume_A3": 14.1, "from_the_nearest_Cu_site_A": 0.31, "Bader_charge_e": 0.15}, "emptiest_Cu_site_before_it_was_emptied": {"height_A": -1.12, "neighbours_A": {"Cu": [2.36, 2.36, 2.36, 2.57, 2.57, 2.57, 2.7, 2.7, 2.7], "Ta": [2.82, 2.82, 2.82]}, "next_atom_beyond_those_A": 3.6, "Voronoi_volume_A3": 12.3}, "nearest_atom_to_that_site_now_A": 1.45, "Pb_to_that_A": 3.48, "host_atoms_well_off_their_sites": 2, "over_the_lowest_form_eV": {"r²SCAN": 0.47}}, {"form": "D", "Pb": {"height_A": -3.21, "neighbours_A": {"Cu": [2.55, 2.57, 2.57, 2.61, 2.69, 2.7, 2.75, 2.77, 2.79, 2.8, 2.84]}, "next_atom_beyond_those_A": 3.14, "Voronoi_volume_A3": 14.9, "from_the_nearest_Cu_site_A": 0.38, "Bader_charge_e": 0.15}, "emptiest_Cu_site_before_it_was_emptied": {"height_A": -3.24, "neighbours_A": {"Cu": [2.48, 2.49, 2.51, 2.52, 2.52, 2.53, 2.54, 2.54, 2.54, 2.57, 2.57, 2.61]}, "next_atom_beyond_those_A": 3.43, "Voronoi_volume_A3": 11.5}, "nearest_atom_to_that_site_now_A": 2.15, "Pb_to_that_A": 2.15, "over_the_lowest_form_eV": {"r²SCAN": 0.64}}, {"form": "E", "Pb": {"height_A": -3.21, "neighbours_A": {"Cu": [2.56, 2.59, 2.61, 2.61, 2.61, 2.65, 2.7, 2.75, 2.79, 2.82, 2.85]}, "next_atom_beyond_those_A": 3.37, "Voronoi_volume_A3": 14.8, "from_the_nearest_Cu_site_A": 0.39, "Bader_charge_e": 0.15}, "emptiest_Cu_site_before_it_was_emptied": {"height_A": -3.24, "neighbours_A": {"Cu": [2.48, 2.49, 2.51, 2.52, 2.52, 2.53, 2.54, 2.54, 2.54, 2.57, 2.57, 2.61]}, "next_atom_beyond_those_A": 3.43, "Voronoi_volume_A3": 11.5}, "nearest_atom_to_that_site_now_A": 2.14, "Pb_to_that_A": 2.14, "over_the_lowest_form_eV": {"r²SCAN": 0.65}}, {"form": "F", "Pb": {"height_A": -3.09, "neighbours_A": {"Cu": [2.66, 2.66, 2.66, 2.67, 2.67, 2.67, 2.67, 2.68, 2.69, 2.73, 2.73, 2.74]}, "next_atom_beyond_those_A": 3.45, "Voronoi_volume_A3": 13.7, "from_the_nearest_Cu_site_A": 0.14, "Bader_charge_e": 0.15}, "emptiest_Cu_site_before_it_was_emptied": {"height_A": -3.23, "neighbours_A": {"Cu": [2.49, 2.49, 2.49, 2.53, 2.53, 2.53, 2.54, 2.54, 2.54, 2.57, 2.57, 2.57]}, "next_atom_beyond_those_A": 3.58, "Voronoi_volume_A3": 11.5}, "nearest_atom_to_that_site_now_A": 2.38, "Pb_to_that_A": 5.04, "over_the_lowest_form_eV": {"r²SCAN": 1.16}}], "lowest_form_over_the_lowest_state_of_Pb_here_eV": {"r²SCAN": 0.0, "PBEsol": 0.05, "RPBE": 0.0}, "main_hops": [{"hop": 1, "between_forms": ["D", "E"], "atoms_that_move_A": [["Pb", 1.78]], "Pb_at_the_top": {"height_A": -3.24, "neighbours_A": {"Cu": [2.47, 2.49, 2.5, 2.51, 2.72, 2.82, 2.85, 3.05]}, "next_atom_beyond_those_A": 3.17, "Voronoi_volume_A3": 16.1, "Bader_charge_e": 0.25}, "top_over_its_two_ends_eV": {"r²SCAN": [0.31, 0.3]}, "top_over_the_lowest_form_eV": {"r²SCAN": 0.95}}, {"hop": 2, "between_forms": ["one that isn't listed", "E"], "atoms_that_move_A": [["Cu", 2.2]], "Cu_at_the_top": {"height_A": -2.17, "neighbours_A": {"Cu": [2.3, 2.32, 2.4, 2.42, 2.56, 2.64, 2.69, 2.89]}, "next_atom_beyond_those_A": 3.11, "Voronoi_volume_A3": 14.3, "Bader_charge_e": 0.04}, "top_over_the_lowest_form_eV": {"r²SCAN": 1.06}}, {"hop": 3, "between_forms": ["one that isn't listed", "one that isn't listed"], "atoms_that_move_A": [["Cu", 2.3], ["Cu", 2.29], ["Cu", 1.68]], "Cu_at_the_top": {"height_A": -1.11, "neighbours_A": {"Cu": [2.38, 2.4, 2.42, 2.57, 2.58, 2.58, 2.67, 2.69], "Ta": [2.69, 2.74]}, "next_atom_beyond_those_A": 3.16, "Voronoi_volume_A3": 13.1, "Bader_charge_e": -0.22}, "top_over_the_lowest_form_eV": {"r²SCAN": 1.08}}, {"hop": 4, "between_forms": ["C", "F"], "atoms_that_move_A": [["Cu", 2.41], ["Cu", 1.52], ["Cu", 0.86]], "Cu_at_the_top": {"height_A": -1.24, "neighbours_A": {"Cu": [2.35, 2.43, 2.45, 2.46, 2.48, 2.49, 2.52, 2.58], "Ta": [2.55]}, "next_atom_beyond_those_A": 3.25, "Voronoi_volume_A3": 12.7, "Bader_charge_e": -0.16}, "top": "Its higher end, as no barrier was found between the two.", "top_over_its_two_ends_eV": {"r²SCAN": [0.7, 0.0]}, "top_over_the_lowest_form_eV": {"r²SCAN": 1.16}}], "lowest_route_along_[-101]": {"hops_in_a_repeat": 18, "repeat_A": {"[-101]": 2.53, "[1-21]": 4.38}, "highest_hop": 4, "migration_barrier_eV": {"r²SCAN": 1.16, "PBEsol": 1.15, "RPBE": 1.02}}, "lowest_route_along_[1-21]": {"hops_in_a_repeat": 18, "repeat_A": {"[-101]": 2.53, "[1-21]": 4.38}, "highest_hop": 4, "migration_barrier_eV": {"r²SCAN": 1.16, "PBEsol": 1.15, "RPBE": 1.02}}}, {"defect": "Pb as an interstitial, or on a site beside an interstitial Cu atom", "not_calculated": "The learned potential put this defect's forms, and any routes that it found, over 1 eV above another's."}], "result": {"in the perfect crystal": {"carried_in_r²SCAN_by": "Pb in place of Cu, with one Cu vacancy", "activation_energy_eV": {"r²SCAN": 1.52, "PBEsol": 1.63, "RPBE": 1.31}}, "along [-101]": {"carried_in_r²SCAN_by": "Pb in place of Cu, with one Cu vacancy", "activation_energy_eV": {"r²SCAN": 1.16, "PBEsol": 1.2, "RPBE": 1.02}}, "along [1-21]": {"carried_in_r²SCAN_by": "Pb in place of Cu, with one Cu vacancy", "activation_energy_eV": {"r²SCAN": 1.16, "PBEsol": 1.2, "RPBE": 1.02}}, "segregation_energy_eV_negative_if_bound": {"r²SCAN": -0.15, "PBEsol": -0.1, "RPBE": -0.26}, "easiest_top_over_the_lowest_state_in_the_perfect_crystal_eV": {"r²SCAN": 1.01, "PBEsol": 1.1, "RPBE": 0.76}, "easiest_direction_less_the_perfect_crystal_eV": {"r²SCAN": -0.36, "PBEsol": -0.43, "RPBE": -0.29}, "agreement": "The methods agree on the sign. In r²SCAN, PBEsol and RPBE the activation energy is lower along the interface. They span 0.14 eV, or 33% of the largest.", "with_the_segregation_energy_counted": {"about": "That difference plus the segregation energy is the change in the activation energy of the flux of Pb, while it's dilute and in equilibrium with the perfect crystal. A strongly bound one soon fills its sites, and then gains less.", "easiest_direction_less_the_perfect_crystal_eV": {"r²SCAN": -0.51, "PBEsol": -0.53, "RPBE": -0.55}, "agreement": "The methods agree on the sign. In r²SCAN, PBEsol and RPBE that flux has a lower activation energy along the interface. They span 0.04 eV, or 7% of the largest."}, "log10_rates": {"about": "The common logarithm of (kT/h) exp(−E/kT), per second, with that activation energy as E. The prefactor is assumed, and entropies and correlation are left out, so it may be off by a few powers of ten.", "at_100_C": {"easiest direction": {"r²SCAN": -2.8, "PBEsol": -3.3, "RPBE": -0.9, "spread": 2.4}, "perfect crystal": {"r²SCAN": -7.6, "PBEsol": -9.1, "RPBE": -4.8, "spread": 4.3}}, "at_400_C": {"easiest direction": {"r²SCAN": 4.5, "PBEsol": 4.2, "RPBE": 5.5, "spread": 1.3}, "perfect crystal": {"r²SCAN": 1.8, "PBEsol": 0.9, "RPBE": 3.3, "spread": 2.4}}}}, "structures": {"of": "Pb in place of Cu, with one Cu vacancy, at the interface, relaxed in r²SCAN", "cell_A": [[7.5849, 4.3791, 0.0], [-7.5849, 4.3791, 0.0], [0.0, 0.0, 25.7241]], "interface_at_z_A": 12.86, "symbols": "N N N Ta Ta Ta N N N Ta Ta Ta N N N Ta Ta Ta Cu Cu Cu Cu Cu Cu Cu Cu Cu Cu Cu Cu Ta Ta Ta N N N Ta Ta Ta N N N Ta Ta Ta Ta Ta Ta N N N Ta Ta Ta N N N Ta Ta Ta Ta Ta Ta N N N Ta Ta Ta N N N Ta Ta Ta Cu Cu Cu Cu Cu Cu Cu Cu Cu Cu Cu Cu Cu Cu Cu Cu Cu Cu Cu Cu Cu Cu Cu Cu Cu Cu Cu Cu Cu Cu Cu Cu Cu Cu Cu Cu Cu Cu Cu Cu Cu Cu Cu Cu Cu Cu Cu Cu Cu Cu Cu Cu Cu Cu Cu Cu Cu Cu Cu Cu Cu Cu Cu Cu Cu Cu Cu Cu Cu Cu Pb", "lowest_form_A": [[2.48, 4.38, 21.23], [2.49, 1.46, 21.23], [-0.05, 2.93, 21.23], [1.62, 0.02, 22.7], [4.19, 1.46, 22.7], [1.63, 2.9, 22.7], [-0.05, 8.76, 21.23], [-0.04, 5.84, 21.23], [-2.58, 7.31, 21.23], [-0.9, 4.4, 22.7], [1.66, 5.84, 22.7], [-0.9, 7.28, 22.7], [5.01, 8.76, 21.23], [5.01, 5.84, 21.23], [2.48, 7.31, 21.23], [4.15, 4.4, 22.7], [6.72, 5.84, 22.7], [4.15, 7.28, 22.7], [0.8, 1.46, 24.98], [-0.38, 3.5, 25.01], [2.15, 3.8, 25.01], [3.15, 1.46, 25.01], [-1.73, 5.84, 24.98], [-2.91, 7.88, 25.01], [-0.38, 8.18, 25.01], [0.62, 5.84, 25.01], [3.32, 5.84, 24.98], [2.14, 7.88, 25.01], [4.68, 8.18, 25.01], [5.68, 5.84, 25.01], [1.64, 0.04, 14.0], [4.18, 1.49, 14.04], [1.63, 2.93, 13.98], [2.49, 4.4, 15.5], [2.48, 1.49, 15.48], [-0.03, 2.94, 15.48], [1.64, 0.02, 16.91], [4.17, 1.48, 16.92], [1.64, 2.94, 16.91], [5.01, 0.01, 18.36], [2.48, 1.47, 18.36], [-0.04, 2.93, 18.36], [1.64, 0.01, 19.81], [4.17, 1.47, 19.81], [1.64, 2.93, 19.81], [-0.88, 4.42, 14.05], [1.64, 5.9, 14.09], [-0.91, 7.29, 14.02], [-0.05, 8.77, 15.48], [-0.04, 5.86, 15.51], [-2.57, 7.32, 15.5], [-0.88, 4.39, 16.92], [1.64, 5.86, 16.93], [-0.88, 7.32, 16.92], [2.48, 4.39, 18.36], [-0.04, 5.85, 18.37], [-2.57, 7.31, 18.36], [-0.89, 4.39, 19.81], [1.64, 5.85, 19.81], [-0.89, 7.31, 19.81], [4.2, 4.41, 14.08], [6.72, 5.86, 14.0], [4.16, 7.31, 13.99], [5.01, 8.77, 15.49], [5.03, 5.87, 15.49], [2.49, 7.34, 15.5], [4.17, 4.4, 16.93], [6.7, 5.86, 16.91], [4.17, 7.32, 16.91], [7.54, 4.39, 18.36], [5.01, 5.85, 18.36], [2.49, 7.32, 18.36], [4.17, 4.39, 19.81], [6.7, 5.85, 19.81], [4.17, 7.31, 19.81], [2.02, 0.66, 1.36], [0.82, 2.88, 1.36], [3.31, 2.88, 1.35], [4.56, 0.73, 1.36], [3.3, -0.08, 3.41], [2.04, 2.11, 3.42], [-0.48, 2.14, 3.43], [0.76, -0.06, 3.43], [0.76, 1.37, 5.5], [-0.49, 3.56, 5.5], [2.02, 3.54, 5.46], [3.29, 1.34, 5.45], [2.01, 0.59, 7.53], [0.75, 2.8, 7.59], [3.28, 2.73, 7.46], [4.55, 0.58, 7.54], [3.24, -0.18, 9.58], [2.0, 2.05, 9.61], [-0.55, 1.99, 9.66], [0.79, -0.14, 9.64], [3.11, 1.14, 11.72], [0.8, 1.46, 11.73], [-0.61, 3.32, 11.76], [-0.51, 5.04, 1.36], [-1.71, 7.26, 1.36], [0.78, 7.27, 1.36], [2.03, 5.11, 1.36], [0.77, 4.32, 3.42], [-0.5, 6.5, 3.43], [-3.02, 6.5, 3.41], [-1.76, 4.31, 3.43], [-1.77, 5.74, 5.5], [-3.03, 7.92, 5.45], [-0.51, 7.94, 5.5], [0.76, 5.75, 5.48], [-0.5, 5.0, 7.58], [-1.8, 7.17, 7.57], [0.72, 7.18, 7.56], [2.0, 4.98, 7.5], [0.72, 4.22, 9.7], [-0.58, 6.45, 9.69], [-3.07, 6.34, 9.64], [-1.74, 4.2, 9.59], [-0.38, 8.21, 11.71], [0.28, 5.8, 11.88], [-1.98, 5.43, 11.76], [-2.78, 7.57, 11.82], [4.55, 5.04, 1.35], [3.35, 7.25, 1.36], [5.84, 7.27, 1.35], [7.09, 5.11, 1.36], [5.83, 4.31, 3.41], [4.57, 6.49, 3.41], [2.03, 6.51, 3.41], [3.29, 4.3, 3.4], [3.29, 5.74, 5.45], [2.01, 7.92, 5.48], [4.55, 7.92, 5.47], [5.83, 5.75, 5.46], [4.57, 4.98, 7.46], [3.27, 7.16, 7.51], [5.82, 7.17, 7.53], [7.08, 4.99, 7.56], [5.8, 4.22, 9.64], [4.51, 6.39, 9.52], [1.96, 6.4, 9.55], [3.35, 4.14, 9.36], [4.49, 7.81, 11.51], [5.42, 5.61, 11.77], [2.08, 7.56, 11.77], [2.68, 4.77, 11.67]], "top_of_the_easiest_route_A": [[2.48, 4.38, 21.23], [2.49, 1.46, 21.23], [-0.05, 2.93, 21.23], [1.62, 0.02, 22.7], [4.19, 1.46, 22.7], [1.63, 2.9, 22.7], [-0.05, 8.76, 21.23], [-0.04, 5.84, 21.23], [-2.58, 7.31, 21.23], [-0.9, 4.4, 22.7], [1.66, 5.84, 22.7], [-0.9, 7.28, 22.7], [5.01, 8.76, 21.23], [5.01, 5.84, 21.23], [2.48, 7.31, 21.23], [4.15, 4.4, 22.7], [6.72, 5.84, 22.7], [4.15, 7.28, 22.7], [0.8, 1.46, 24.98], [-0.38, 3.5, 25.01], [2.15, 3.8, 25.01], [3.15, 1.46, 25.01], [-1.73, 5.84, 24.98], [-2.91, 7.88, 25.01], [-0.38, 8.18, 25.01], [0.62, 5.84, 25.01], [3.32, 5.84, 24.98], [2.14, 7.88, 25.01], [4.68, 8.18, 25.01], [5.68, 5.84, 25.01], [1.62, 0.04, 14.06], [4.2, 1.45, 14.06], [1.62, 2.9, 14.01], [2.47, 4.37, 15.48], [2.49, 1.47, 15.5], [-0.06, 2.93, 15.48], [1.63, 0.0, 16.92], [4.16, 1.46, 16.92], [1.64, 2.92, 16.91], [5.01, 0.0, 18.36], [2.48, 1.46, 18.36], [-0.05, 2.92, 18.36], [1.64, 0.0, 19.81], [4.16, 1.46, 19.81], [1.64, 2.92, 19.81], [-0.9, 4.4, 14.02], [1.66, 5.84, 14.01], [-0.9, 7.29, 14.0], [-0.06, 8.76, 15.49], [-0.04, 5.84, 15.48], [-2.58, 7.3, 15.49], [-0.89, 4.38, 16.91], [1.63, 5.84, 16.91], [-0.89, 7.3, 16.91], [2.48, 4.38, 18.36], [-0.05, 5.84, 18.36], [-2.58, 7.3, 18.36], [-0.89, 4.38, 19.81], [1.64, 5.84, 19.81], [-0.89, 7.3, 19.81], [4.15, 4.39, 14.01], [6.7, 5.85, 14.0], [4.13, 7.28, 14.06], [5.01, 8.75, 15.5], [5.0, 5.84, 15.49], [2.47, 7.31, 15.5], [4.16, 4.38, 16.91], [6.69, 5.84, 16.91], [4.16, 7.3, 16.92], [7.53, 4.38, 18.36], [5.01, 5.84, 18.36], [2.48, 7.3, 18.36], [4.17, 4.38, 19.81], [6.69, 5.84, 19.81], [4.17, 7.3, 19.81], [2.04, 0.7, 1.36], [0.84, 2.91, 1.36], [3.33, 2.92, 1.35], [4.58, 0.77, 1.36], [3.33, 0.0, 3.4], [2.07, 2.18, 3.41], [-0.46, 2.2, 3.42], [0.79, 0.0, 3.42], [0.8, 1.47, 5.46], [-0.46, 3.66, 5.48], [2.07, 3.64, 5.48], [3.34, 1.46, 5.46], [2.04, 0.75, 7.49], [0.8, 2.92, 7.54], [3.34, 2.92, 7.55], [4.65, 0.75, 7.49], [2.01, 2.31, 9.66], [-0.46, 2.14, 9.59], [0.69, -0.01, 9.57], [2.19, 3.96, 11.74], [3.1, 1.66, 11.84], [0.79, 1.28, 11.74], [-0.22, 3.39, 11.74], [-0.49, 5.08, 1.36], [-1.69, 7.29, 1.36], [0.8, 7.3, 1.35], [2.05, 5.15, 1.36], [0.8, 4.38, 3.42], [-0.45, 6.57, 3.42], [-2.98, 6.58, 3.42], [-1.73, 4.38, 3.41], [-1.71, 5.84, 5.46], [-2.98, 8.02, 5.48], [-0.45, 8.03, 5.48], [0.82, 5.84, 5.48], [-0.44, 5.12, 7.54], [-1.7, 7.32, 7.54], [0.82, 7.29, 7.54], [2.09, 5.09, 7.55], [0.82, 4.37, 9.63], [-0.49, 6.6, 9.6], [-2.91, 6.67, 9.58], [-1.57, 4.37, 9.65], [0.49, 5.76, 11.73], [-1.85, 5.89, 11.74], [-2.9, 7.98, 11.65], [4.57, 5.08, 1.36], [3.37, 7.29, 1.36], [5.86, 7.3, 1.35], [7.1, 5.15, 1.36], [5.86, 4.38, 3.42], [4.6, 6.56, 3.42], [2.07, 6.58, 3.41], [3.32, 4.37, 3.42], [3.34, 5.82, 5.46], [2.07, 8.03, 5.46], [4.6, 8.03, 5.46], [5.86, 5.84, 5.48], [4.62, 5.08, 7.54], [3.34, 7.25, 7.49], [5.87, 7.3, 7.54], [7.11, 5.11, 7.54], [7.14, 3.67, 11.62], [4.68, 6.46, 9.57], [2.02, 6.44, 9.67], [3.41, 4.39, 9.61], [4.93, 8.07, 11.83], [5.85, 5.74, 11.58], [3.52, 5.89, 11.75], [2.04, 7.71, 11.86], [3.34, -0.0, 9.77]]}, "notes_on_the_results": {"doubts": ["For Pb in place of Cu, with one Cu vacancy, at the interface: in this narrow cell it can travel through its periodic image, by a closed row of displaced atoms or by leaving a part of itself behind, which is no lone defect's route. Such forms, and the hops whose proposed paths do so, were set aside. "]}, "run_times": ["search for forms and paths on the learned potential PET-MAD, 21 runs (107 to 147 atoms): 2 to 5,252 s each on 8 vCPUs (AMD EPYC, Intel Xeon).", "search for forms and paths on the learned potential PET-MAD, 3 runs (146 to 148 atoms): 570 to 3,120 s each on 16 vCPUs (AMD EPYC).", "force constants on the learned potential PET-MAD, from which DFT's optimiser starts, 17 runs (146 to 147 atoms): 43 to 270 s each on 8 vCPUs (AMD EPYC, Intel Xeon).", "r²SCAN relaxations of forms, paths and saddles in the DFT code, 21 runs (146 to 147 atoms): 13 to 128 s each on one H100.", "r²SCAN single point, with a search for lower electronic states, in the DFT code, 18 runs (107 to 147 atoms): 36 to 79 s each on one H100.", "PBEsol stresses of the perfect crystal, for its lattice, in the DFT code (1 atoms): 4 s on 16 vCPUs (AMD EPYC).", "PBEsol single point, with a search for lower electronic states, in the DFT code, 9 runs (107 to 147 atoms): 24 to 39 s each on one H100.", "RPBE stresses of the perfect crystal, for its lattice, in the DFT code (1 atoms): 5 s on 16 vCPUs (AMD EPYC).", "RPBE single point, with a search for lower electronic states, in the DFT code, 9 runs (107 to 147 atoms): 24 to 37 s each on one H100.", "r²SCAN single point, with a search for lower electronic states, in the DFT code (147 atoms): 59 s on one H200.", "PBEsol single point, with a search for lower electronic states, in the DFT code (147 atoms): 34 s on one H200.", "RPBE single point, with a search for lower electronic states, in the DFT code (147 atoms): 35 s on one H200.", "r²SCAN relaxations of forms, paths and saddles in the DFT code, 5 runs (107 to 108 atoms): 243 to 507 s each on 8 vCPUs (AMD EPYC 9755)."]}